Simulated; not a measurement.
{"formula": "CaAgZn", "space_group": "Imm2", "property": "optical response and colour of a metal", "method": {"name": "r²SCAN", "program": "dft", "known_error": "In our tests on 21 metals, its reflectance near 633 nm missed the measured one by 4 percentage points in the median, but by 19 to 28 in copper, TiN and AuAl₂, and in an earlier test by 38 in VN."}, "notes": ["The spectrum is that of independent particles, without local fields or spin–orbit coupling. The free electrons' damping isn't calculated, but taken as 0.1 eV. The transitions between bands are smeared by 0.1 eV, and their lifetimes, which would smooth peaks and dips, are left out.", "A reflectance is a flat surface's at normal incidence, and the colour is that of its mirror reflection in daylight. They and ε are means over polarisations. The film is free-standing and has that mean ε, and the sunlight is AM1.5G. The sphere is far smaller than the wavelength, and a value for a range is a mean over photon energy.", "r²SCAN puts the filled d bands of Ag too high, so any transitions from them begin too low, in a true metal by some tenths of an eV.", "The lowest plasmon is taken as the first energy at which ε₁ rises through zero with an ε₂ under 2, or under 5 if that zero is sharp. The strongest peak of energy loss can lie far higher. Over 8 eV ε₁ often grazes zero, so the plasmon can be many eV wide, and another zero could have counted. Its energy hasn't been tested against measurement."], "values": {"unscreened_plasma_energy_of_free_electrons_eV": 4.93, "least_unscreened_plasma_energy_over_polarisations_eV": 4.3, "polarisation_of_plasmon_and_onset": "along a", "lowest_plasmon_eV": 10.51, "interband_onset_eV": null, "reflectance_percent": {"450 nm": 72, "550 nm": 73, "633 nm": 72, "650 nm": 71}, "permittivity_at_633_nm": {"ε1": -15, "ε2": 16}, "interband_ε2": {"0.5 eV": 63, "0.75 eV": 44, "1 eV": 29, "1.25 eV": 23, "1.5 eV": 23, "2 eV": 14, "3 eV": 4.3, "5 eV": 3.6}, "plasmonic_quality_−ε1/ε2_at_633_nm": 0.93, "colour_CIELAB": {"L*": 88, "a*": -1, "b*": 1, "C*": 2}, "sunlight_absorbed_by_an_opaque_piece_percent": 27, "daylight_through_a_10_nm_film_percent": 31, "width_of_hyperbolic_range_eV": 0.0, "absorption_of_a_small_sphere_in_water_um2_per_um3": {"400 to 700 nm": 25, "700 to 1350 nm": 4.6}, "mean_interband_ε2_from_800_to_2500_nm": 33}, "structure": {"cell": {"a": 4.591, "b": 7.449, "c": 7.671}, "sites": [["Ca", "2a", 0, 0, 0], ["Ca", "2b", 0, 0.5, 0.1009], ["Ag", "4d", 0, 0.1976, 0.3895], ["Zn", "4d", 0, 0.3187, 0.7163]], "relaxed_in": "r²SCAN", "starting_structure": "a calculated one from the Open Quantum Materials Database"}, "ground_state": {"method": "r²SCAN", "program": "dft", "energy_above_hull_meV_per_atom": 0, "magnetic_order": "none"}, "notes_on_the_results": {"notes": ["The free electrons' plasma energy is 4.93 eV (6.0 along a, 4.3 along b and 4.3 along c). The plasmon is given for light polarised along a, where the crystal conducts best. That polarisation's ε₁ first rises through zero at 4.67 eV, but with an ε₂ of 3.0 that is too damped to count as a plasmon. With such a loss a zero counts only if its width is under a fifth of its energy, and this one's width is 1.75 eV. The lowest zero that is sharp, or has little loss, is the plasmon at 10.51 eV.", "Up to 8 eV, the mean ε₂ of the transitions between bands has a local peak of 4.2 at 5.4 eV. For light polarised along a, the ε₂ of the transitions between bands is already over 1 at 0.3 eV, the lowest energy that is looked at, so no onset is given. A clear window, in which it stays under 1 just above the plasmon, is looked for only where the plasmon lies under 5 eV.", "At 633 nm, by axis, ε is −17 + 11i along a, −10 + 18i along b and −16 + 17i along c. Depending on the polarisation, it reflects 78% along a, 65% along b and 73% along c, a contrast of 13 points.", "Between 0.5 and 5 eV, a small sphere of it in water absorbs with its most prominent peak at 3.74 eV, where its cross-section for each volume is 128 μm² per μm³ and ε is −3.4 + 2.5i for the polarisation that absorbs most. The sphere's plasmon needs ε₁ near −3.5 and a small ε₂.", "From 4.92 eV to 5.44 eV, ε₁ is negative for one polarisation and positive for another, and that is the widest of several such stretches. But to count as hyperbolic it has to be larger in size than ε₂ in both, and no such range is 0.05 eV wide. Within that stretch it comes nearest at 5.08 eV, where ε is 0.57 + 4.1i along a, −0.17 + 3.7i along b and 0.54 + 3.5i along c."]}, "run_times": {"this_property": ["r²SCAN single point with independent-particle optics (6 atoms, 500 k-points, 250-point k-mesh for the optics, 90 bands, k·p interpolation between the k-points): 74 s on 4 vCPUs (AMD EPYC)."]}}